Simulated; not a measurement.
{"formula": "Ca3SiO5", "space_group": "Cm", "property": "refractive index and optical absorption", "method": {"name": "r²SCAN by independent particles, moved to HSE06's gap, without excitons, local fields, phonons or spin–orbit coupling", "program": "dft", "known_error": "In our tests on 54 crystals with direct gaps over 1.2 eV, it missed the refractive index measured below the gap by 3% on average, while Abbe numbers were about a quarter too high, and absorption near the edge was often only half the measured."}, "notes": ["The remaining notes are on the crystal's structure and ground state.", "The gap in r²SCAN is typically 20 to 30% too narrow, by our tests."], "values": {"refractive_index_at_long_wavelengths": 1.73, "electronic_permittivity": 3.0, "refractive_index_at_589_nm": 1.75, "birefringence_at_long_wavelengths": 0.008, "birefringence_at_589_nm": 0.008, "abbe_number": 51, "onset_of_direct_absorption_at_1_per_μm_eV": 5.65, "onset_above_band_gap_eV": 0.18, "onset_of_direct_absorption_at_10_per_μm_eV": 6.88, "direct_absorption_at_589_nm_per_μm": 0, "efficiency_of_an_ideal_solar_cell_0.5_μm_thick_by_direct_absorption_percent": 0.0}, "measured": ["Measured on Ca3SiO5 (alite): refractive index 1.718 (at 589 nm).", "Measured on Ca3SiO5 (hatrurite, R3m): size of the birefringence 0.006 (at 589 nm, approximate value, natural mineral).", "Measured on Ca3SiO5 (phase not stated): size of the birefringence 0.009."], "structure": {"cell": {"a": 12.198, "b": 7.082, "c": 9.198, "beta": 116.02}, "sites": [["Ca", "2a", 0, 0, 0], ["Ca", "2a", 0.146, 0, 0.614], ["Ca", "2a", 0.4157, 0, 0.352], ["Ca", "4b", 0.1794, 0.2476, 0.3079], ["Ca", "4b", 0.2067, 0.2384, 0.9472], ["Ca", "4b", 0.4219, 0.261, 0.6595], ["Si", "2a", 0.4699, 0, -0.0006], ["Si", "2a", 0.6903, 0, 0.6613], ["Si", "2a", 0.8934, 0, 0.2941], ["O", "2a", 0.0223, 0, 0.2754], ["O", "2a", 0.0526, 0, 0.7849], ["O", "2a", 0.2143, 0, 0.1543], ["O", "2a", 0.2956, 0, 0.5224], ["O", "2a", 0.3206, 0, 0.9004], ["O", "2a", 0.5227, 0, 0.1982], ["O", "2a", 0.7483, 0, 0.5312], ["O", "2a", 0.7667, 0, 0.1289], ["O", "2a", 0.7996, 0, 0.8441], ["O", "4b", 0.0202, 0.3113, 0.9476], ["O", "4b", 0.1077, 0.3141, 0.6426], ["O", "4b", 0.3893, 0.3111, 0.3924]], "relaxed_in": "r²SCAN", "starting_structure": "a calculated one from the Alexandria database"}, "ground_state": {"method": "r²SCAN", "program": "dft", "energy_above_hull_meV_per_atom": 56, "magnetic_order": "none"}, "notes_on_the_results": {"notes": ["Every transition is moved up by 0.97 eV, which makes the least direct gap 5.47 eV, as in HSE06. That is also its band gap.", "The transition across r²SCAN's least direct gap, at Γ, is weak: its Kane energy 2|p|²/m is 0.57 eV, as a mean over polarisations. The first transition at that point whose mean Kane energy is 1 eV or more lies 1.63 eV higher.", "Some polarisation reaches 1 per μm at 5.52 eV, and at 5.80 eV all of them do, a spread of 0.28 eV. The first polarisation lies at 16° from c and the last at 12° from a, 88° apart.", "Up to 12 eV, the mean ε₂, smoothed by 0.1 eV, has a peak of 4.0 at 10.8 eV.", "The onsets share the error of HSE06's gap. In our tests on crystals other than halides to which it gave 4 to 6 eV, HSE06 missed 14 measured band gaps by 0.4 eV on average, nearly always too narrow, and 28 edges of absorption by as much, either way.", "The remaining notes are on the crystal's structure and ground state.", "Another structure of this formula, one from the Materials Project in space group P-1, lies 40 meV per atom below the crystal."]}, "run_times": {"this_property": ["HSE06 single point with band energies (27 atoms, 16 k-points, bands at 3 k-points): 28 s on 16 vCPUs (AMD EPYC).", "r²SCAN single point with independent-particle optics (27 atoms, 48 k-points, 219 bands, k·p interpolation between the k-points): 2.6 min on 4 vCPUs (AMD EPYC).", "r²SCAN single point with independent-particle optics (27 atoms, 48 k-points, 1 k-point for the optics, 91 empty bands): 56 s on 4 vCPUs (AMD EPYC).", "Together these used 22 vCPU-minutes."]}}